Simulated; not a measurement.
{"formula": "Th(C2O4)2·4H2O", "space_group": "C2/c", "property": "refractive index and optical absorption", "method": {"name": "r²SCAN+rVV10 by independent particles, moved to HSE06's gap, without excitons, local fields, phonons or spin–orbit coupling", "program": "dft", "known_error": "In our tests on 54 crystals with direct gaps over 1.2 eV, it missed the refractive index measured below the gap by 3% on average, while Abbe numbers were about a quarter too high, and absorption near the edge was often only half the measured."}, "notes": ["The remaining notes are on the crystal's structure and ground state.", "The gap in r²SCAN+rVV10 is typically 20 to 30% too narrow, by our tests."], "values": {"refractive_index_at_long_wavelengths": 1.62, "electronic_permittivity": 2.64, "refractive_index_at_589_nm": 1.64, "refractive_index_at_589_nm_by_polarisation": {"along b": 1.6, "at 16° from a": 1.63, "at 43° from c": 1.7}, "birefringence_at_long_wavelengths": 0.09, "birefringence_at_589_nm": 0.098, "abbe_number": 49, "onset_of_direct_absorption_at_1_per_μm_eV": 5.48, "onset_above_band_gap_eV": 0.45, "onset_of_direct_absorption_at_10_per_μm_eV": 6.11, "direct_absorption_at_589_nm_per_μm": 0, "efficiency_of_an_ideal_solar_cell_0.5_μm_thick_by_direct_absorption_percent": 0.0}, "structure": {"cell": {"a": 13.602, "b": 7.716, "c": 10.789, "beta": 117.43}, "sites": [["Th", "4e", 0, 0.2486, 0.25], ["H", "8f", 0.0918, 0.5133, 0.1133], ["H", "8f", 0.1262, 0.4021, 0.7592], ["H", "8f", 0.165, 0.156, 0.8729], ["H", "8f", 0.2261, 0.2671, 0.1267], ["C", "8f", 0.0374, 0.0649, 0.9881], ["C", "8f", 0.232, 0.3077, 0.5442], ["O", "8f", 0.0647, 0.1988, 0.061], ["O", "8f", 0.0656, 0.0229, 0.8964], ["O", "8f", 0.0826, 0.499, 0.197], ["O", "8f", 0.1339, 0.3638, 0.4844], ["O", "8f", 0.1941, 0.2411, 0.8318], ["O", "8f", 0.198, 0.1633, 0.3332]], "relaxed_in": "r²SCAN+rVV10", "starting_structure": "a calculated one from the Materials Project"}, "ground_state": {"method": "r²SCAN+rVV10", "program": "dft", "energy_above_hull_meV_per_atom": 52, "magnetic_order": "none"}, "notes_on_the_results": {"notes": ["Every transition is moved up by 1.32 eV, which makes the least direct gap 5.04 eV, as in HSE06. That is also its band gap, to within 0.02 eV.", "The transition across r²SCAN+rVV10's least direct gap, at Γ, is weak: its Kane energy 2|p|²/m is 0.03 eV, as a mean over polarisations. The first transition at that point whose mean Kane energy is 1 eV or more lies 1.52 eV higher.", "Direct absorption that is under 1 per μm, but can still matter in a thick piece, begins at the least direct gap of 5.04 eV.", "Some polarisation reaches 1 per μm at 5.12 eV, and at 5.84 eV all of them do, a spread of 0.72 eV. The first polarisation lies perpendicular to the ab plane and the last at 12° from a, 77° apart. In between, the strongest absorption falls back to 1.4 per μm, at 5.28 eV.", "Up to 12 eV, the mean ε₂, smoothed, has peaks of 2.0 at 6.5 eV, 1.6 at 7.1 eV, 2.8 at 9.4 eV and 2.7 at 10.8 eV.", "The onsets share the error of HSE06's gap. In our tests on crystals other than halides to which it gave 4 to 6 eV, HSE06 missed 14 measured band gaps by 0.4 eV on average, nearly always too narrow, and 28 edges of absorption by as much, either way."]}, "run_times": {"this_property": ["HSE06 single point with band energies (50 atoms, 12 k-points, bands at 4 k-points): 44 s on 16 vCPUs (AMD EPYC).", "r²SCAN+rVV10 single point with independent-particle optics, 2 runs (50 atoms, 45 k-points): 36 s (1 k-point for the optics, 100 empty bands) and 4.7 min (146 empty bands) on 16 vCPUs (AMD EPYC).", "Together these used 97 vCPU-minutes."]}}